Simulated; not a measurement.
{"formula": "C8H8Br2", "space_group": "P2_1/c", "property": "spin–orbit splittings at the band edges", "method": {"name": "r²SCAN with spin–orbit coupling", "program": "dft", "known_error": "In our tests on 11 semiconductors with no atom heavier than tellurium, r²SCAN's split-off energies were typically 5% under the measured ones (in Carrier and Wei, arXiv:cond-mat/0403409), while its gaps are usually too narrow, and its spin splittings have had only one test against measurement (Sakano et al., arXiv:1205.3005)."}, "notes": ["The bands, and so the gap, were made self-consistent with spin–orbit coupling, with no atom moved.", "The crystal has an inversion, which with time reversal keeps every level twofold, so no band's spins are split.", "Coordinates of k are in the reciprocal axes of the conventional cell.", "The remaining notes are on the crystal's structure and ground state.", "In a crystal of molecules, the gap in r²SCAN+rVV10 was typically 35 to 45% narrower than by G₀W₀ in our tests."], "structure": {"cell": {"a": 6.159, "b": 10.403, "c": 8.18, "beta": 130.09}, "sites": [["C", "4e", 0.0689, 0.0953, 0.1409], ["C", "4e", 0.2132, 0.5616, 0.518], ["C", "4e", 0.2907, 0.0355, 0.1647], ["C", "4e", 0.4049, 0.5724, 0.1666], ["H", "4e", 0.2671, 0.5085, 0.1693], ["H", "4e", 0.3778, 0.6117, 0.5307], ["H", "4e", 0.3414, 0.5692, 0.0074], ["H", "4e", 0.3678, 0.671, 0.1901], ["Br", "4e", 0.1494, 0.2303, 0.33]], "relaxed_in": "r²SCAN+rVV10", "starting_structure": "a measured one from the Crystallography Open Database"}, "values": {"r²SCAN_gap_without_the_coupling_eV": 3.85, "r²SCAN_gap_with_the_coupling_eV": 3.84, "valence_top_at": "Γ", "conduction_bottom_at": "zone-boundary point k = (0.5, 0, 0)", "valence_spin_splitting_meV": 0, "valence_spin_splitting_coefficient_α_eV_Å": 0, "conduction_spin_splitting_meV": 0, "conduction_spin_splitting_coefficient_α_eV_Å": 0}, "ground_state": {"method": "r²SCAN+rVV10", "program": "dft", "energy_above_hull_meV_per_atom": 111, "magnetic_order": "none"}, "notes_on_the_results": {"notes": ["Without the coupling, neither edge is a threefold level that lies clear of the other bands, so no split-off energy is given."]}, "run_times": {"this_property": ["r²SCAN single point, 2 runs (36 atoms): 5 s (36 k-points) and 9 s (96 k-points) on 16 vCPUs (AMD EPYC).", "r²SCAN single point with band energies, 2 runs (36 atoms, 36 k-points): 7 s (bands at 10 k-points) and 13 s (bands at 86 k-points) on 16 vCPUs (AMD EPYC).", "r²SCAN+SOC single point with band energies (36 atoms, 36 k-points, with a search for the band edges over many further k-points): 14 s on 16 vCPUs (AMD EPYC).", "Together these used 13 vCPU-minutes."]}}